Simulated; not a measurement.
{"formula": "Sc3Ru2Ge", "space_group": "P4/mmm", "property": "orbital make-up of the electronic states", "method": {"name": "r²SCAN, with Löwdin's projections of the states", "program": "our DFT code", "known_error": "In our tests on 61 crystals, our DFT code and VASP agreed within 0.05 eV on a centre and 1 point on a share nine times in ten, but another choice of orbitals often changes a share by 10 to 60% of itself, and typically moves a centre by 0.1 eV, or by 0.3 for an early metal's d and 0.7 for a metal's p."}, "notes": ["Our DFT code projects the states on free atoms' orbitals, made orthogonal by Löwdin's method, and our own script averages over energy, so counts and shares are approximate.", "A shell's centre is the mean energy of the middle 80% of its filled states, over all its element's atoms, and its marks are the means around their 10% and 90% points. Its count includes its share of the bonds, so a formally empty shell has one too.", "Energies are from the Fermi level, and states are counted down to −12 eV, or −17 for Sc 3d, Ge 4s and Ge 4p. A shell may have gaps between its marks, so its centre is a mean and needn't be a level. Weight in a distant band can pull a mark far out, and the centre too.", "Densities of states are of both spins, and are converged to about 5%, except beside narrow peaks and in dips. Those at the Fermi level are averaged over about 0.1 eV, so beside a steep edge they take in its tail.", "The rest of the states lies in shells that aren't named, such as most elements' outer s, or in no orbital, as between the atoms. Most metals' empty p shells aren't projected on, so their neighbours' counts and shares take in part of that weight.", "The d shell of Sc is wide enough to take in part of the neighbours' states, so its weight in the filled states and at the Fermi level can be too high."], "structure": {"cell": {"a": 3.301, "c": 9.339}, "sites": [["Sc", "1a", 0, 0, 0], ["Sc", "2g", 0, 0, 0.3238], ["Ru", "2h", 0.5, 0.5, 0.1705], ["Ge", "1d", 0.5, 0.5, 0.5]], "relaxed_in": "r²SCAN", "starting_structure": "a calculated one from the Alexandria database"}, "values": {"filled_shells": {"Sc 3d": {"electrons_per_atom": 1.9, "centre_eV": -2.06, "lower_mark_eV": -4.2, "upper_mark_eV": -0.5}, "Ru 4d": {"electrons_per_atom": 7.5, "centre_eV": -2.0, "lower_mark_eV": -3.2, "upper_mark_eV": -1.0}, "Ge 4s": {"electrons_per_atom": 1.4, "centre_eV": -8.94, "lower_mark_eV": -10.3, "upper_mark_eV": -5.2}, "Ge 4p": {"electrons_per_atom": 3.1, "centre_eV": -2.93, "lower_mark_eV": -5.1, "upper_mark_eV": -0.9}}, "states_at_the_fermi_level_per_eV_per_atom": 0.36, "mean_states_per_eV_per_atom_in_ranges_from_the_fermi_level": {"−1.5 to 0 eV": 0.88, "−0.3 to 0 eV": 0.42, "0 to 0.3 eV": 0.29, "0 to 1.5 eV": 0.47}, "shares_at_the_fermi_level_percent": {"Sc 3d": 45, "Ru 4d": 24, "Ge 4p": 10, "Ge 4s": 1, "the rest": 21}, "states_at_the_fermi_level_per_eV_per_atom_of_its_element": {"Sc 3d": 0.32, "Ru 4d": 0.26, "Ge 4s": 0.013, "Ge 4p": 0.22}}, "ground_state": {"method": "r²SCAN", "program": "our DFT code", "energy_above_hull_meV_per_atom": 23, "magnetic_order": "none"}, "notes_on_the_results": {"notes": ["Within 1.5 eV of the Fermi level the density of states, per eV and atom and averaged over about 0.1 eV, is highest (1.60) at −1.45 eV. Within 1.5 eV of the Fermi level it is lowest (0.22) at +0.35 eV."]}, "run_times": {"this_property": ["Our DFT code, r²SCAN single point with density of states (6 atoms, 484 k-points, 2,800-point k-mesh for the density of states): 34 s on 4 vCPUs (Intel Xeon)."]}}